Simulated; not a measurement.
{"formula": "InSb", "space_group": "F-43m", "property": "a dopant's or impurity's charge states, levels and formation energy", "of": {"defect": "interstitial F"}, "series": ["Guests between the atoms in InSb (F-43m)", "F between the atoms in different crystals"], "results": {"r²SCAN+rVV10": {"method": {"name": "r²SCAN+rVV10 supercell at one k-point, searched from several starting structures in PBEsol, corrected for its size, and set against HSE06's band edges, with the energies of the states that are stable or nearly so from a larger supercell of 128 atoms at four k-points", "program": "VASP 6.6.1 for the supercells and the alignment of the band edges, and our DFT code for the host's permittivities, gap in HSE06 and competing phases, with our own scripts for the search, the relaxations and the size correction", "known_error": "As it's run here, against 10 measured levels of interstitials (all in Si or Ge), this method was 0.08 eV off on average, or 7% of the gap (18% at worst), where guessing mid-gap is 27% off. Any that it didn't find in the gap (2) count as at its edge. That passed our mark. For impurities of all sorts it missed our pass mark in Ge, since it lacked over a fifth of the levels and it often mistook the change from one guest to another: 29 levels were 24% of the gap off on average, and mostly too high. The tests of the method as it's run here weren't blind: the calculation, and our rules for which values count, were refined after results on those cases had been seen, though nothing was fitted to them. Formation energies were checked only for 8 interstitial 3d metals in Si, and were 0.43 eV (16%) from measured ones on average, and mostly too low.", "formation_energies": "They are VASP's, all raised by 0.04 eV, which is our DFT code's difference from it on single points at a charge of −1, each with its own elements. That is because VASP's PAW files here are lighter."}, "values": {"host_band_gap_in_HSE06_eV": 0.36, "stable_charges": [0, -1], "transition_levels": [{"charges": "0/-1", "rests_on": "a hydrogen-like model with r²SCAN's band mass", "above_valence_band_eV": 0.02, "below_conduction_band_eV": 0.34, "kind": "shallow acceptor"}], "formation_energy_with_fermi_level_at_valence_band_top_eV": {"+1": 1.2, "0": 1.18, "-1": 1.2}, "formation_energy_with_fermi_level_in_mid_gap_eV": 1.02, "growth_for_these_energies": {"favours_the_defect": "most", "chemical_potentials_from_elements_at_0_K_eV": {"F": -3.65}, "in_equilibrium_with": ["elemental Sb", "solid InF₃ from the Materials Project"]}}, "bader_charges": {"method": "Bader's partition of r²SCAN+rVV10's density in our DFT code, on VASP's structures and spins, in units of e. They are usually much smaller than formal charges.", "by_the_cell's_charge": {"−1": {"guest": -0.86, "nearest_neighbours": [{"element": "In", "count": 3, "mean_charge": 0.71, "in_the_perfect_crystal": 0.53}]}}}, "second_code": {"method": "Our DFT code repeated the stable states in r²SCAN+rVV10 as single points on VASP's structures and spins, with its own PAW files and its own energies of the elements. It then searched each for a lower electronic state, with the spin free and the atoms held. The structures, the band edges, any change in a larger supercell and any hydrogen-like estimate are taken from the first calculation, so those aren't checked.", "formation_energy_from_the_elements_in_mid_gap": {"VASP_eV": -2.67, "dft_eV": -2.63, "difference_as_percent": 1.3}, "search_by_charge": {"−1": "It found no state more than 0.05 eV lower."}}}, "HSE06": {"method": {"name": "HSE06 supercell at one k-point, with the atoms relaxed from where r²SCAN+rVV10 left them after a search in PBEsol, and corrected for its size, with r²SCAN+rVV10's changes of energy in a larger supercell of 128 atoms at four k-points", "program": "Our DFT code, after the semilocal runs in VASP 6.6.1, with our own scripts for the search, the relaxations and the size correction", "known_error": "As it's run here, against 9 measured levels of interstitials (all in Si or Ge), this method was 0.13 eV off on average, or 12% of the gap (28% at worst), where guessing mid-gap is 26% off. Any that it didn't find in the gap (2) count as at its edge. That missed our pass mark, since it lacked over a fifth of the levels. It gave no value for 1 more. For impurities of all sorts it missed our pass mark in Ge, since it lacked over a fifth of the levels and it often mistook the change from one guest to another: 30 levels were 24% of the gap off on average, and mostly too high. The tests of the method as it's run here weren't blind: the calculation, and our rules for which values count, were refined after results on those cases had been seen, though nothing was fitted to them."}, "values": {"host_band_gap_eV": 0.36, "stable_charges": [1, -1], "further_charges_may_be_stable": true, "transition_levels": [{"charges": "+1/-1", "above_valence_band_eV": 0.05, "below_conduction_band_eV": 0.31}]}}, "DD-RSH-CAM": {"method": {"name": "DD-RSH-CAM supercell at one k-point, with the atoms relaxed from where r²SCAN+rVV10 left them after a search in PBEsol, and corrected for its size, with r²SCAN+rVV10's changes of energy in a larger supercell of 128 atoms at four k-points", "program": "Our DFT code, after the semilocal runs in VASP 6.6.1, with our own scripts for the search, the relaxations and the size correction", "known_error": "As it's run here, against 9 measured levels of interstitials (all in Si or Ge), this method was 0.23 eV off on average, or 20% of the gap (54% at worst), and mostly too high, where guessing mid-gap is 26% off. Any that it didn't find in the gap (2) count as at its edge. That missed our pass mark, since it lacked over a fifth of the levels. It gave no value for 1 more. For impurities of all sorts it missed our pass mark in Ge, since it lacked over a fifth of the levels and it often mistook the change from one guest to another: 30 levels were 23% of the gap off on average, and mostly too high. The tests of the method as it's run here weren't blind: the calculation, and our rules for which values count, were refined after results on those cases had been seen, though nothing was fitted to them."}, "values": {"host_band_gap_eV": 0.44, "stable_charges": [1, -1], "further_charges_may_be_stable": true, "transition_levels": [{"charges": "+1/-1", "above_valence_band_eV": 0.04, "below_conduction_band_eV": 0.4}]}}}, "agreement": "The functionals r²SCAN+rVV10, HSE06 and DD-RSH-CAM agree that this defect can turn negative (an acceptor level), but not on whether it can also turn positive (a donor level): in r²SCAN+rVV10 it is stable at a charge of 0 and −1; in HSE06 and DD-RSH-CAM at +1 and −1. A level counts here however deep it is, and needn't dope the crystal. Further charges may be stable in HSE06 and DD-RSH-CAM. The one level that can be compared is (+1/−1): HSE06 and DD-RSH-CAM put it 14% and 9% of the way up their gaps, and differ by 5% of the gap. These results aren't independent: the hybrids start from r²SCAN+rVV10's structures and spins, or from each other's, and try no other charge, and r²SCAN+rVV10 takes HSE06's band edges.", "formation_energy_from_the_elements_in_mid_gap": {"about": "The guest comes from its element at 0 K, and any atom that it replaces returns to its own, so no compound limits their chemical potentials. The Fermi level is in the middle of HSE06's gap, and each method has its own lowest charge there. The elements have r²SCAN's structures and magnetic orders in each method, but for weak moments and moves worth under 0.05 eV, and any change that r²SCAN found in a larger supercell is added in each. Unless it's noted otherwise, the r²SCAN and rev-vdW-DF2 values are VASP's, shifted by our DFT code's difference from it on single points in r²SCAN. The HSE06 value comes from the same code and supercells as its levels, with no dispersion forces. The rev-vdW-DF2 value comes from single points in VASP on r²SCAN's structures and spins, at each charge within 0.5 eV of the lowest in r²SCAN. HSE06's and rev-vdW-DF2's formation energies haven't been checked against measurements.", "r²SCAN+rVV10": {"program": "VASP, shifted towards our DFT code", "charge": -1, "energy_eV": -2.63}, "HSE06": {"program": "our DFT code", "charge": -1, "energy_eV": -2.22, "by_charge_with_fermi_level_at_valence_band_top_eV": {"+1": -2.14, "−1": -2.04}}, "rev-vdW-DF2": {"program": "VASP, shifted towards our DFT code", "charge": -1, "energy_eV": -2.53}, "agreement": {"on_the_sign": "they agree", "spread_eV": 0.41, "spread_as_percent_of_the_mean_size": 17}}, "explaining_quantities": {"about": "These are for the first supercell, and the charges that came out stable, except those whose energy is only an estimate. Each functional relaxes from the last one's structure, and stops once it's predicted to gain under 8 meV more (16 in r²SCAN, after its first step), so distances may be a few hundredths of an Å off its own minimum, or still the last one's. One k-point can split bonds that should be equal, by as much as 6% for a soft centre in a narrow gap, and so a splitting of that size doesn't show a real distortion. A guest's move off its site may be false too. Orbitals are Kohn–Sham ones at the supercell's one k-point, which misses the band edges, and count from that functional's own valence-band top with no correction for the cell's charge, so they aren't transition levels. The nearest atoms needn't all be bonded.", "host_band_edges_on_r²SCAN+rVV10's_structure_with_the_mean_potentials_aligned": {"r²SCAN+rVV10": {"valence_band_top_eV": 0.0, "conduction_band_bottom_eV": 0.11}, "HSE06": {"valence_band_top_eV": -0.2, "conduction_band_bottom_eV": 0.16}}, "host_static_permittivity_in_HSE06_principal_values": [16.0, 16.0, 16.0], "r²SCAN+rVV10": {"moments_and_shares": "within VASP's atomic spheres", "by_charge": {"-1": {"no_atom_moved_in_this_functional": true, "nearest_atoms_Å": {"In": [2.41, 2.43, 2.51, 3.03]}, "largest_move_of_a_host_atom_Å": 0.35, "the_cell's_moment_μB": 0, "highest_filled_orbital": {"eV": -0.09, "percent_on_the_guest": 0}, "lowest_empty_orbital": {"eV": 1.24, "percent_on_the_guest": 0}}}}, "HSE06": {"moments_and_shares": "Hirshfeld's and Voronoi's, in our DFT code", "by_charge": {"+1": {"nearest_atoms_Å": {"Sb": [2.06, 3.36], "In": [2.18, 3.49]}, "largest_move_of_a_host_atom_Å": 0.61, "the_cell's_moment_μB": 0, "highest_filled_orbital": {"eV": -0.29, "percent_on_the_guest": 0}, "lowest_empty_orbital": {"eV": 1.54, "percent_on_the_guest": 4}}, "-1": {"nearest_atoms_Å": {"In": [2.42, 2.43, 2.52, 3.04]}, "largest_move_of_a_host_atom_Å": 0.34, "the_cell's_moment_μB": 0, "highest_filled_orbital": {"eV": -0.15, "percent_on_the_guest": 0}, "lowest_empty_orbital": {"eV": 1.59, "percent_on_the_guest": 0}}}}, "DD-RSH-CAM": {"moments_and_shares": "Hirshfeld's and Voronoi's, in our DFT code", "by_charge": {"+1": {"nearest_atoms_Å": {"Sb": [2.02, 3.4], "In": [2.14, 3.48]}, "largest_move_of_a_host_atom_Å": 0.58, "the_cell's_moment_μB": 0, "highest_filled_orbital": {"eV": -0.28, "percent_on_the_guest": 1}, "lowest_empty_orbital": {"eV": 1.55, "percent_on_the_guest": 5}}, "-1": {"no_atom_moved_in_this_functional": true, "nearest_atoms_Å": {"In": [2.41, 2.43, 2.51, 3.03]}, "largest_move_of_a_host_atom_Å": 0.35, "the_cell's_moment_μB": 0, "highest_filled_orbital": {"eV": -0.13, "percent_on_the_guest": 0}, "lowest_empty_orbital": {"eV": 1.6, "percent_on_the_guest": 0}}}}}, "structure": {"host": {"relaxed_in": "r²SCAN+rVV10", "relaxed_by": "our DFT code", "cell": {"a": 6.521}, "sites": [["In", "4a", 0, 0, 0], ["Sb", "4c", 0.25, 0.25, 0.25]], "starting_structure": "a measured one from the Crystallography Open Database"}, "defect_in_r²SCAN+rVV10": {"supercell_vectors_Å": [[9.781, 0.0, -9.781], [0.0, 9.781, -9.781], [9.781, 9.781, 0.0]], "the_16_nearest_atoms_from_the_guest_by_charge_Å": {"-1": [["In", 1.49, 1.34, 1.35], ["In", -1.35, 1.34, -1.51], ["In", -1.39, -1.56, 1.39], ["In", 1.74, -1.76, -1.74], ["Sb", -3.29, -0.1, -0.09], ["Sb", 0.08, -0.11, 3.29], ["Sb", 0.09, 3.3, -0.1], ["Sb", 3.37, -0.14, -0.12], ["Sb", 0.12, -0.14, -3.38], ["Sb", 0.11, -3.39, -0.12], ["In", -1.57, 4.85, 1.55], ["In", -1.57, 1.54, 4.86], ["In", -4.86, 1.54, 1.56], ["Sb", 3.24, 3.02, 3.04], ["Sb", -3.05, 3.02, -3.26], ["In", 1.74, -1.76, 4.83]]}}}, "notes": {"on all the methods": ["Charges from +1 to −1 were calculated, in a supercell of 54 atoms whose images lie 13.8 Å apart. There, at one mean-value k-point, away from Γ, VASP relaxed 37 defect structures with PBEsol, and then, with r²SCAN+rVV10, the best at each charge that the defect held. A relaxation stops, often at its first step in the second functional, once it is predicted to gain under 4 meV more in the first or 8 meV in the second (16 after its first step), and that gain is counted. One that runs out of steps may have up to 50 meV left. The size correction (after Kumagai and Oba) uses a static permittivity of 16.0, from our DFT code's perturbation theory with HSE06. That permittivity may not be converged. Of the structures in PBEsol, 24 began from random places, at charges of +1 and −1, and three of these came to no usable end. Where PBEsol left other forms near the best there, the lowest few were relaxed in r²SCAN+rVV10 too. Last, two in PBEsol began from the best structure of a nearby charge. That stage found no clearly lower state that is counted. Since the first supercell's size can decide between close structures, three more of them, at charges of +1 and −1, were relaxed in r²SCAN+rVV10 in a larger one too. No clearly lower state came of that.", "Only its likeliest places and some random ones were calculated, so a lower one may have been missed.", "A guest that takes a host atom's site, and leaves that atom between the others, can count as this defect too, but the search often misses such forms. The values aren't compared with those of the two as separate defects, which may cost less.", "Only the nearest neighbours are listed, so longer bonds may be left out.", "Every value leaves out spin–orbit coupling.", "The host was relaxed with its symmetry kept. On a coarser k-mesh that both codes took, VASP's gap with the supercell's PAW files differs from our DFT code's in HSE06 by +0.021 eV (+5.8%), and in DD-RSH-CAM by +0.098 eV (+22.5%). The conduction-band bottom is set by our DFT code's gap, so depths below it from VASP's cells would change by as much against VASP's own.", "DD-RSH-CAM's share of exact exchange comes from the electronic permittivity in HSE06, since r²SCAN nearly closes the gap, and wasn't made self-consistent. Fitted to the screening in the random-phase approximation on r²SCAN's bands, its inverse range is 1.12 Å⁻¹.", "Spin–orbit coupling closes the host's gap in r²SCAN, or nearly does, and may invert its bands, so that gap's change may understate how far the edges move.", "The search can still miss a lower structure. In 91 settled defects of a random sample, twelve further random starting structures at each charge that they held lowered the least energy at some Fermi level by over 0.1 eV in 11, in r²SCAN's first supercell. The median of those falls was 0.4 eV (17% of the gap), and the largest 1.9 eV. Counting unstable charges too, 27 of 424 states fell by over 0.1 eV. This record's values include no such further random structures.", "To scale any error here, 0.1 eV is 28% of this crystal's gap in HSE06. The tests and other runs of ours that the methods' notes cite mostly used earlier builds of the programs."], "on r²SCAN+rVV10": ["Aligned by the mean electrostatic potential, HSE06's valence-band top lies 0.20 eV below r²SCAN+rVV10's, and its conduction-band bottom 0.05 eV above r²SCAN+rVV10's, whose gap is 0.11 eV with the supercell's settings. Spin–orbit coupling is left out, and may narrow that gap by up to a few tenths of an eV. Unless it is said below, a deep level stays put while those edges move, so its depth changes by that edge's shift.", "With r²SCAN+rVV10, VASP also relaxed the states that are stable or nearly so in a larger supercell, of 128 atoms whose images lie 18.4 Å apart, and corrected them likewise. That changed their energies by +0.30 eV at +1 and +0.01 eV at −1. In that cell they and the perfect crystal were last relaxed with four k-points in place of one, which by itself changed their energies by up to 0.13 eV. The results include those changes, while the structures are the first cell's. Any other charge takes the change of the nearest one that was repeated. Counting from the valence-band top, the first cell alone gave (+1/−1) at 0.15 eV.", "The level (0/−1) is shallow: no deeper state of its hole was found by a search that began in PBEsol, and a hydrogen-like model with a calculated band mass of 0.31 free-electron masses binds it by roughly 0.016 eV. No positive state was found to be stable in the gap (though +1 misses by only 0.01 eV).", "At a charge of −1, it has 3 In at 2.41 to 2.51 Å.", "At a charge of +1 it or the atoms near it can rearrange, but the best such structure that was found misses being stable by 0.01 eV where it comes nearest: it has 1 Sb at 2.09 Å and 1 In at 2.20 Å.", "From its element at 0 K, whatever else that would form, it costs 3.65 eV less.", "F₂ is taken as no richer than at 1000 K and 1 bar, and all else is at 0 K.", "The chemical potentials rest on energies at 0 K in r²SCAN+rVV10, by our DFT code, of the elements, the host and any competing phases, each relaxed within its symmetry and searched for lower magnetic states in small cells. Those phases were picked from lists of known and predicted crystals by earlier calculations and learned potentials' estimates, so one may have been missed. Unmeasured cells that seem to be only the host with a little of the guest weren't counted."], "on HSE06": ["Our DFT code then relaxed the perfect cell and three of the defect's structures in HSE06, on the same lattice but without dispersion forces. The perfect cell's atoms hardly moved. The valence-band top is the perfect cell's highest level, moved by HSE06's step from its k-point to the true top, and the gap of 0.4 eV is HSE06's by our DFT code. Spin–orbit coupling is left out, and may narrow that gap by up to a few tenths of an eV.", "At each structure's end our DFT code searched for a lower electronic state, with the net spin free. The atoms were held in that search, so it can miss a state that is lower only once they have moved. For the states that count it found none more than 0.03 eV lower.", "With r²SCAN+rVV10, VASP also relaxed the states that are stable or nearly so in a larger supercell, of 128 atoms whose images lie 18.4 Å apart, and corrected them likewise. That changed their energies by +0.30 eV at +1 and +0.01 eV at −1. In that cell they and the perfect crystal were last relaxed with four k-points in place of one, which by itself changed their energies by up to 0.13 eV. HSE06 wasn't run in that cell, and its energies at those charges are given the same changes. Any other charge takes the change of the nearest one that was repeated.", "As the Fermi level rises through the gap, the defect's charge goes from +1 to −1. (+1/−1) lies 0.05 eV above the valence-band top and 0.31 eV below the conduction-band bottom. It takes more than one electron at once, but there the charge 0 lies 0.04 eV higher by a hydrogen-like estimate, so near that a negative U isn't shown.", "Counting from the valence-band top, the study from r²SCAN+rVV10's energies, in the same gap, has (0/−1) shallow, about 0.016 eV from the valence-band top by a hydrogen-like model.", "At a charge of −1, it has 3 In at 2.42 to 2.52 Å. At a charge of +1, it has 1 Sb at 2.06 Å and 1 In at 2.18 Å.", "In HSE06 some of the charge is in a band at a charge of 0, so that state is left out.", "The defect's own relaxation in HSE06 gained 0.03 eV at +1 and 0.01 eV at −1.", "A charge of 0 came out stable in r²SCAN, and here its energy is only an estimate, so the level that skips it may be false.", "The level (+1/−1) lies so near the valence-band top that the charge +1 may not be stable."], "on DD-RSH-CAM": ["Our DFT code then relaxed the perfect cell and three of the defect's structures in DD-RSH-CAM, on the same lattice but without dispersion forces. The perfect cell's atoms hardly moved. The valence-band top is the perfect cell's highest level, moved by DD-RSH-CAM's step from its k-point to the true top, and the gap of 0.4 eV is DD-RSH-CAM's by our DFT code. Spin–orbit coupling is left out, and may narrow that gap by up to a few tenths of an eV. DD-RSH-CAM's share of exact exchange falls from 100% at short range to 7% at long range, which is the inverse of the crystal's electronic permittivity, and is half way between at 0.4 Å.", "At each structure's end our DFT code searched for a lower electronic state, with the net spin free. The atoms were held in that search, so it can miss a state that is lower only once they have moved. For the states that count it found none more than 0.03 eV lower.", "With r²SCAN+rVV10, VASP also relaxed the states that are stable or nearly so in a larger supercell, of 128 atoms whose images lie 18.4 Å apart, and corrected them likewise. That changed their energies by +0.30 eV at +1 and +0.01 eV at −1. In that cell they and the perfect crystal were last relaxed with four k-points in place of one, which by itself changed their energies by up to 0.13 eV. DD-RSH-CAM wasn't run in that cell, and its energies at those charges are given the same changes. Any other charge takes the change of the nearest one that was repeated.", "As the Fermi level rises through the gap, the defect's charge goes from +1 to −1. (+1/−1) lies 0.04 eV above the valence-band top and 0.40 eV below the conduction-band bottom. It takes more than one electron at once, but there the charge 0 lies 0.02 eV higher by a hydrogen-like estimate, so near that a negative U isn't shown.", "Counting from the valence-band top, the study from r²SCAN+rVV10's energies, in HSE06's gap of 0.4 eV, has (0/−1) shallow, about 0.016 eV from the valence-band top by a hydrogen-like model.", "At a charge of −1, it has 3 In at 2.41 to 2.51 Å. At a charge of +1, it has 1 Sb at 2.02 Å and 1 In at 2.14 Å.", "In DD-RSH-CAM some of the charge is in a band at a charge of 0, so that state is left out.", "The defect's own relaxation in DD-RSH-CAM gained 0.04 eV at +1 and 0.00 eV at −1.", "A charge of 0 came out stable in r²SCAN, and here its energy is only an estimate, so the level that skips it may be false.", "The level (+1/−1) lies so near the valence-band top that the charge +1 may not be stable."]}, "run_times": ["HSE06 single point, with a search for lower states, in our DFT code (54 atoms): 614 s on 8 vCPUs (AMD EPYC).", "HSE06 relaxation, with a search for lower states, in our DFT code, 4 runs (54 to 55 atoms): 314 to 1,495 s each on 8 vCPUs (AMD EPYC, Intel Xeon).", "HSE06 band edges of the host in our DFT code (2 atoms): 11 s on 16 vCPUs (Intel Xeon).", "DD-RSH-CAM single point, with a search for lower states, in our DFT code (54 atoms): 809 s on 8 vCPUs (AMD EPYC).", "DD-RSH-CAM relaxation, with a search for lower states, in our DFT code, 4 runs (54 to 55 atoms): 375 to 1,397 s each on 8 vCPUs (AMD EPYC, Intel Xeon).", "DD-RSH-CAM band edges of the host in our DFT code (2 atoms): 16 s on 16 vCPUs (Intel Xeon).", "HSE06 single point of a reference in our DFT code (2 atoms): 5 s on 8 vCPUs (AMD EPYC).", "r²SCAN+rVV10 single point, with a search for lower states, in our DFT code, 2 runs (54 to 55 atoms): 125 to 132 s each on 8 vCPUs (AMD EPYC, Intel Xeon).", "r²SCAN+rVV10 single point of a reference in our DFT code (2 atoms): 4 s on 8 vCPUs (AMD EPYC)."]}